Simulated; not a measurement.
{"step": "Si3H8* → SiH3SiH2* + SiH3*", "covered_by": "tmm*, 2 in the cell, or 2.1 a nm²", "abbreviations": {"tmm": "trimethylenemethane, C4H6"}, "face": "CsCl-type RuSi(110)", "about": "Part of a network of reactions for the thermal atomic layer deposition of RuSi on itself. The slab was cut from the crystal at rev-vdW-DF2's lattice (a = 2.931 Å), and is 6.3 Å thick, with its lowest 50% of atoms held and Ru and Si outermost. In rev-vdW-DF2 it had the lowest surface energy of 8 endings of 5 low-index faces that aren't polar, each in its smallest cell, at chemical potentials midway between those of the film's equilibria with its two neighbouring solids. In rev-vdW-DF2's tests of this slab with Cl, CO and an adatom, a finer k-mesh than the energies' moved an energy of adsorption by up to 0.03 eV (1.5%), a wider cell (where the site was the same) by 0.02 eV (1.1%), and more held layers by 0.04 eV (2.2%), where the percentages are of those energies' mean size. The film is taken to be this form of the crystal, though it may grow in another, or be amorphous.", "method": "Plane-wave PAW DFT in our DFT code. rev-vdW-DF2 made the structures and vibrations, from starts that learned potentials proposed, and r²SCAN+rVV10, optB88-vdW and RPBE are single points on those structures. optB88-vdW is close kin to rev-vdW-DF2, so their agreement shows little. RPBE has no dispersion, so it binds large fragments too weakly, to the slab and to each other. A star marks what is adsorbed. Energies are electronic, with no zero-point energy unless they say so. PET-MAD ran with D3 dispersion. The slab is Ru32Si32, with its lowest 32 atoms held, in a cell of 0.97 nm² by 25 Å, with a dipole correction. Its k-mesh is 2×2 shifted for structures and 3×3 for energies, which are extrapolated from a Gaussian smearing of 0.2 eV. Each energy had a search for lower electronic states. rev-vdW-DF2's also tested for a magnet, and the other methods have spin only where it found one. In a bond or a structure the slab's atoms are marked (s) and the layer's (l), and z is from the slab's highest atom under the layer alone. Atoms count as bonded within 1.22 times the sum of their covalent radii plus 0.1 Å, and hollows of different stacking aren't told apart. Wavenumbers are with the slab held still, so by the reduced mass the stretch of a bond to one of its atoms is too low, by up to about half where that atom is much the lighter. The layer is held still too, so the stretch of a heavy atom's bond to one of its light atoms can be several times too low. The layer's copies are spectators, and whatever the equation names is added to them. Every structure has that same count, which stay whole on the slab but are arranged anew, and its energy is taken against the layer alone, as its own search arranged it, which needn't be the lowest way. What is added can squeeze the spectators into the rest of a small cell, which can cost more than on a wide face at this coverage. Only a metal atom that is added, bare or in a complex, may bond to spectators, and not if one of its ligands is their like. Any other bond to one counts as another species, and so as another step. Whether such a layer would form, or last at a process's temperature, isn't tested here. Each reactant and product is at its lowest found, in a cell of its own with the whole layer. But Si3H8* was sought by landing the free molecule, so a lower form may lie behind a barrier. A path may pass through such a form, and the values still count from the given one.", "the_layer_alone_in_rev-vdW-DF2": {"copies_by_their_bonds": {"C to 1 Ru (×2); C to 1 Si": 2}}, "search": "The learned potential PET-MAD began 18 scans and 40 guesses with the bonds half made, tried tops in 112 further arrangements of the spectators, and refined the lowest. A further search put DFT's top on the clean face among the spectators. Another search began from a low pose of Si3H8* that DFT had relaxed. DFT tried only the lowest few paths, and a lower one may exist. Moves between sites, of the spectators too, are taken to be faster than the step.", "known_errors": ["Against 15 barriers of small molecules on Ru, Rh, Ir and NiAl, derived from measurements (three are those of functionals that match molecular beams, one of them RPBE), the mean absolute error was 0.41 eV (46% of the mean size) in rev-vdW-DF2, 0.50 (55%) in r²SCAN+rVV10, 0.35 (39%) in optB88-vdW and 0.16 (18%) in RPBE. On average rev-vdW-DF2 put the 7 from the gas 0.56 eV (77%) too low, the 5 splittings on the surface 0.29 eV (31%) too low and the 3 recombinations 0.28 eV (22%) too high. In rev-vdW-DF2, 29 differences between them of over 0.2 eV (0.87 on average) were 58% off, and 86% had the right sign. So rev-vdW-DF2 missed our pass mark (0.2 eV and 25%, with differences under 50% off and 85% right in sign). RPBE met it. Trends between faces are barely tested. No measured case had a halogen, a precursor or a large ligand, or was on Mo or a silicide.", "That check is of clean faces. Among spectators only two values were checked, water's binding among O on Ru and CO's barrier to burning among O on Rh (with 0.44 of a layer, against the measured 0.5), and the mean absolute error was 0.18 eV (20% of the mean size) in rev-vdW-DF2, 0.33 (37%) in r²SCAN+rVV10, 0.18 (21%) in optB88-vdW and 0.27 (30%) in RPBE. These are too few for a pass.", "A lower arrangement may exist. A fragment that is no step's reactant has seldom had such a start.", "Of 161 random states and tops on covered faces, a search twice as long from another seed found one lower by over 0.1 eV for 29 (18%), by 1.12 eV at most, and only a higher one for 25. It found one for 1 of the 2 that had none.", "In 14 random cases with no spin in the narrower cells, VASP's r²SCAN+rVV10 gave the saddles' heights over their two ends within 0.008 eV of this program's on average (1.0% of their mean size), and 0.04 eV at worst."], "outcome": "The top is a saddle that was converged on DFT's forces, with a negative curvature along its mode. DFT relaxations from its two sides gave the structures before and after it. Those could stop at 0.05 eV/Å, so either may be a shelf and no true minimum.", "top_above_the_reactants_eV": {"covered": {"rev-vdW-DF2": 2.04, "r²SCAN+rVV10": 2.28, "optB88-vdW": 1.81, "RPBE": 1.63, "range": "0.65 eV, 34% of their mean size (0.47 eV without RPBE)"}, "clean": {"rev-vdW-DF2": 1.17, "r²SCAN+rVV10": 1.36, "optB88-vdW": 1.05, "RPBE": 1.13}}, "top_above_the_free_molecule_eV": {"covered": {"rev-vdW-DF2": -1.57, "r²SCAN+rVV10": -1.66, "optB88-vdW": -1.49, "RPBE": 0.05, "range": "1.71 eV, 143% of their mean size (0.17 eV without RPBE)", "signs": "differ, but only by RPBE's"}, "clean": {"rev-vdW-DF2": -2.69, "r²SCAN+rVV10": -2.87, "optB88-vdW": -2.43, "RPBE": -1.23}}, "top_above_the_products_eV": {"covered": {"rev-vdW-DF2": 2.49, "r²SCAN+rVV10": 2.71, "optB88-vdW": 2.32, "RPBE": 2.33, "range": "0.39 eV, 16% of their mean size (0.39 eV without RPBE)"}}, "reaction_energy_eV": {"covered": {"rev-vdW-DF2": -0.46, "r²SCAN+rVV10": -0.43, "optB88-vdW": -0.51, "RPBE": -0.7, "range": "0.27 eV, 51% of their mean size (0.08 eV without RPBE)", "signs": "agree"}}, "rise_of_the_top_from_the_clean_face_eV": {"rev-vdW-DF2": 1.12, "r²SCAN+rVV10": 1.22, "optB88-vdW": 0.93, "RPBE": 1.28, "range": "0.35 eV, 31% of their mean size (0.29 eV without RPBE)", "signs": "agree"}, "entrance": "PET-MAD pressed the molecule through the layer onto the slab and lifted it off in several ways, and DFT relaxed only the highest point of the lowest one or two, with the height of its centre held and springs that keep its bonds from stretching far, which can raise it. A point whose layer then moved by over 0.8 Å is passed over, so the easiest way in may be lower. It lay 4.1 Å from the slab, and at -0.31 eV against the free molecule in rev-vdW-DF2. So no clear barrier over the gas was seen, but the potential may hide one further in. The layer moved by up to 0.6 Å in that relaxation, so a point further in may lie higher.", "rates": {"about": "By transition-state theory, at kT/h over the highest in free energy of the top and the two sides, with no tunnelling, diffusion or count of equivalent paths. Where two fragments meet, a constant is per site, and is to be multiplied by both coverages. The adsorbate's atoms vibrate harmonically on a rigid slab, with imaginary modes and those under 50 cm⁻¹ raised to that, which understates the entropy of what is loosely bound. They leave out the layer's own vibrations and the entropy of its arrangements.", "°C": [200, 300, 400], "forward": {"rev-vdW-DF2_zero_point_change_to_the_top_eV": -0.08, "rev-vdW-DF2_prefactor_over_the_top_at_300_°C_per_s": "5.9e+13", "log10_rate_constant_per_s": {"rev-vdW-DF2": [-7.1, -3.4, -0.8], "r²SCAN+rVV10": [-9.7, -5.5, -2.6], "optB88-vdW": [-4.7, -1.4, 0.9], "RPBE": [-2.8, 0.1, 2.3], "range": [6.9, 5.6, 4.9], "range_without_RPBE": [5.0, 4.1, 3.5]}}, "backward": {"rev-vdW-DF2_zero_point_change_to_the_top_eV": 0.0, "rev-vdW-DF2_prefactor_over_the_top_at_300_°C_per_s": "2.2e+13", "log10_rate_constant_per_s": {"rev-vdW-DF2": [-13.2, -8.6, -5.3], "r²SCAN+rVV10": [-15.5, -10.5, -6.9], "optB88-vdW": [-11.4, -7.0, -4.0], "RPBE": [-11.5, -7.1, -4.1], "range": [4.1, 3.5, 2.9], "range_without_RPBE": [4.1, 3.5, 2.9]}}, "from_the_gas": {"about": "Of an ideal gas that is trapped at every collision, and then either leaves or takes this step, on 15 sites a nm². It assumes a free way to where the path begins, which may be a ready hole in the layer, so the real chance may be orders of magnitude lower.", "collisions_per_site_and_s_at_10_Pa": [8400.0, 7600.0, 7000.0], "log10_chance_per_collision_if_the_way_in_is_free": {"rev-vdW-DF2": [0.0, 0.0, 0.0], "r²SCAN+rVV10": [0.0, 0.0, 0.0], "optB88-vdW": [0.0, 0.0, 0.0], "RPBE": [-7.4, -7.2, -7.0], "range": [7.4, 7.2, 7.0], "range_without_RPBE": [0.0, 0.0, 0.0]}}}, "in_rev-vdW-DF2": {"apart": {"Si3H8*": "Si to 2 Ru (×3); H to 1 Ru (×2)", "SiH3SiH2*": "Si to 2 Ru (×2); H to 1 Ru", "SiH3*": "Si to 2 Ru; H to 1 Ru"}, "along_the_path": {"before": {"eV_against_the_top_on_the_structures_mesh": -0.9, "parting_Si5–Si8_Å": 2.89, "bonded": "Si to 2 Ru and 1 Si; H to 1 Ru (×2); Si to 2 Ru"}, "top": {"eV_against_the_top_on_the_structures_mesh": 0.0, "parting_Si5–Si8_Å": 3.62, "bonded": "Si to 1 Ru and 1 Si; H to 1 Ru (×2); Si to 2 Ru and 1 Si"}, "after": {"eV_against_the_top_on_the_structures_mesh": -0.2, "parting_Si5–Si8_Å": 4.14, "bonded": "Si to 1 Ru and 2 Si; H to 1 Ru (×2); Si to 2 Ru"}}, "at_the_top": {"bonds_to_the_slab_Å": {"Si5–Si(s)": [2.42], "Si5–Ru(s)": [2.46], "H6–Ru(s)": [1.69], "Si8–Ru(s)": [2.41, 2.52], "Si8–Si(s)": [2.9], "H9–Ru(s)": [1.73]}, "own_bonds_Å": {"Si1–H2": 1.49, "Si1–H3": 1.49, "Si1–H4": 1.5, "Si1–Si5": 2.36, "Si5–H6": 1.72, "Si5–H7": 1.52, "Si8–H9": 1.69, "Si8–H10": 1.5, "Si8–H11": 1.5}, "bader_charge_e": 0.02, "bader_charges_e": {"Si1": 1.95, "Si5": 1.01, "Si8": 1.8}, "work_function_eV": {"the_layer_alone": 4.26, "with_it": 4.28}, "wavenumbers_cm-1": "115i 85 94 113 165 187 205 213 300 321 438 457 478 485 511 539 623 690 739 840 905 914 956 1044 1225 1586 1693 1968 2072 2081 2118 2148 2162", "to_the_nearest_spectators_Å": ["H9–H(l) 2.23", "Si5–H(l) 2.71"], "structure_Å": "Si1 0.00 0.00 3.69; H2 -0.03 -1.31 4.41; H3 -1.40 0.49 3.51; H4 0.74 0.99 4.54; Si5 1.23 -0.04 1.68; H6 0.81 1.60 1.38; H7 2.61 0.13 2.29; Si8 -1.56 -2.35 1.66; H9 -2.54 -3.70 1.38; H10 -2.48 -1.72 2.66; H11 -0.60 -3.12 2.53; Si(s) 1.71 -1.34 -0.30; Ru(s) 0.76 1.36 -0.29; Si(s) 0.05 -3.63 -0.39; Ru(s) -2.57 -3.50 -0.34; Ru(s) -0.82 -1.21 -0.33; H(l) -1.87 -5.53 2.46; H(l) 2.48 -2.38 2.23"}}, "doubts": ["Some of these results are doubtful; see the notes after them."], "notes_on_the_results": {"doubts": ["On PET-MAD 20 of 56 starts of Si3H8* broke up, so it may split where it reaches the slab, as most of those starts put it in a ready hole in the layer. Its state is only the lowest that stayed whole.", "On PET-MAD 82 of 112 starts of Si3H8* on the clean face broke up, so it may split as it lands. Its state is only the lowest that stayed whole.", "SiH3SiH2* is 0.55 eV higher in rev-vdW-DF2 in the lowest pose found with no bond past the usual limit."]}, "run_times": ["a search for a fragment's layers with the learned potential PET-MAD (124 atoms): 1,858 s on 16 vCPUs (AMD EPYC).", "anneals by molecular dynamics, and relaxations with a learned potential, and not DFT (84 atoms): 142 s on one shared H100.", "relaxations with a learned potential, and not DFT (84 atoms): 1 s on one shared H100.", "rev-vdW-DF2 relaxation of a slab in our DFT code, 5 runs (84 atoms): 88 to 198 s each on 16 vCPUs (AMD EPYC, Intel Xeon).", "rev-vdW-DF2 single point on a slab in our DFT code, with a search for lower electronic states, 3 runs (84 to 95 atoms): 30 to 620 s each on 16 vCPUs (AMD EPYC, Intel Xeon).", "a search for a fragment's poses with the learned potential PET-MAD (75 atoms): 944 s on 16 vCPUs (AMD EPYC).", "a search for a step's saddles with the learned potential PET-MAD, 4 runs (75 to 95 atoms): 905 to 1,774 s each on 16 vCPUs (AMD EPYC, Intel Xeon).", "a search for a fragment's poses among spectators with the learned potential PET-MAD (95 atoms): 810 s on 16 vCPUs (AMD EPYC).", "rev-vdW-DF2 search for a saddle and its ends in our DFT code, with the learned potential PET-MAD choosing the steps, 2 runs (95 atoms): 520 to 591 s each on 16 vCPUs (AMD EPYC, Intel Xeon).", "r²SCAN+rVV10 single point on a slab in our DFT code, with a search for lower electronic states, 2 runs (84 to 95 atoms): 98 to 154 s each on 16 vCPUs (AMD EPYC).", "optB88-vdW single point on a slab in our DFT code, with a search for lower electronic states, 2 runs (84 to 95 atoms): 45 to 53 s each on 16 vCPUs (AMD EPYC, Intel Xeon).", "RPBE single point on a slab in our DFT code, with a search for lower electronic states, 2 runs (84 to 95 atoms): 41 to 61 s each on 16 vCPUs (AMD EPYC).", "rev-vdW-DF2 force constants of an adsorbate by finite differences in our DFT code, 2 runs (95 atoms): 222 to 405 s each on 16 vCPUs (AMD EPYC, Intel Xeon)."]}